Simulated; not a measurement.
{"formula": "K3AuBr2", "space_group": "I4/mmm", "property": "relaxed structure and formation energy", "method": {"name": "r²SCAN+rVV10", "program": "our DFT code"}, "notes": ["A learned potential took the relaxation's first steps, and DFT finished it. No distortion of lower symmetry was looked for, except any that an order of spins or orbitals brings, so the crystal may be unstable against one.", "The values with spin–orbit coupling rest on a further run, with no atom moved. All the others leave it out. In our tests on six compounds, our DFT code and VASP differed by 0.01 eV per atom on average in the coupling's effect on the formation energy.", "The hull is built from a list of measured and predicted phases of these elements, in the same method. Most of those were relaxed by a learned potential and then loosely by DFT, which in a few left the potential's cell as it was.", "In our tests the cohesive energies of 22 transition metals missed by 0.4 eV per atom on average, and a compound carries its elements' errors in proportion.", "A label such as K1 counts that element's sites, in the structure's order.", "The formation energy is relative to bcc K, fcc Au and solid Br₂.", "Our list of phases has no other structure of this formula, so none was compared.", "In our tests on compounds of Rh, Ir, Pd, Pt or Au with oxygen or a halogen, the gap in r²SCAN+rVV10 was typically 30 to 50% narrower than HSE06's, which may itself be too wide."], "structure": {"cell": {"a": 4.632, "c": 19.678}, "sites": [["K", "2a", 0, 0, 0], ["K", "4e", 0, 0, 0.3323], ["Au", "2b", 0, 0, 0.5], ["Br", "4e", 0, 0, 0.1663]], "relaxed_in": "r²SCAN+rVV10", "before_relaxation": {"source": "a calculated one from the Alexandria database", "space_group": "I4/mmm", "cell": {"a": 4.754, "c": 20.205}, "sites": [["K", "2a", 0, 0, 0], ["K", "4e", 0, 0, 0.3314], ["Au", "2b", 0, 0, 0.5], ["Br", "4e", 0, 0, 0.1666]]}}, "values": {"formation_energy_eV_per_atom": -1.361, "energy_above_hull_meV_per_atom": 49, "cohesive_energy_eV_per_atom": 2.95, "band_gap_eV": 3.3, "gap_is_direct": false, "least_direct_gap_eV": 3.34, "density_g_per_cm3": 3.73, "volume_Å3_per_atom": 35.18, "magnetic_order": "none", "formation_energy_with_spin_orbit_eV_per_atom": -1.336, "band_gap_with_spin_orbit_eV": 3.22, "least_direct_gap_with_spin_orbit_eV": 3.22, "dimensions_of_bonding": 3, "is_polar": false, "nearest_neighbours_Å": {"K–Br": 3.27, "K–Au": 3.28}, "neighbours": {"K1": "2 Br at 3.27 Å and 4 Au at 3.28 Å", "K2": "5 Br (1 at 3.27 and 4 at 3.28 Å) and 1 Au at 3.30 Å", "Au": "6 K (4 at 3.28 and 2 at 3.30 Å) [octahedron]", "Br": "6 K (2 at 3.27 and 4 at 3.28 Å) [BrK₆ octahedron]"}, "lowest_mixture_of_other_formulas": [{"formula": "KBr", "space_group": "Fm-3m", "share_of_atoms": 0.667, "formation_energy_eV_per_atom": -1.979, "structure_is_from": "the Materials Project"}, {"formula": "K3Au2", "space_group": "C2/c", "share_of_atoms": 0.167, "formation_energy_eV_per_atom": -0.233, "structure_is_from": "our own calculations"}, {"formula": "K2Au3", "space_group": "Immm", "share_of_atoms": 0.167, "formation_energy_eV_per_atom": -0.31, "structure_is_from": "the Materials Project"}], "energy_above_that_mixture_meV_per_atom": 49}, "notes_on_the_results": {"notes": ["The relaxed crystal is itself among the listed phases, one from Alexandria.", "No moments survive from a start with parallel spins.", "The band gap is indirect, from the zone-boundary point k = (0.5, 0.5, 0.5) to the zone-boundary point k = (0.5, 0, 0.5). The least direct gap lies at the zone-boundary point k = (0.5, 0, 0.5). Here k is in the reciprocal axes of the conventional cell."], "on_the_method": {"known_error": "On compounds with a large volume per atom in our tests, it missed measured formation enthalpies by 0.06 eV per atom and volumes by 1.7% on average. Its competing phases and elements may have used any of our builds. Put on one zero, their energies agreed within 0.13 meV per atom in nine of ten, but about one magnetic run in fifty ended in another state."}}, "run_times": {"relaxation_and_ground_state": ["The learned potential PET-MAD, first guess at the structure, which DFT may not use (6 atoms): 13 s on 4 vCPUs (AMD EPYC).", "Our DFT code, r²SCAN+rVV10 single point, 2 runs (6 atoms): 4 s (25 k-points) and 15 s (75 k-points, spin-polarised) on 4 vCPUs (Intel Xeon).", "Our DFT code, r²SCAN+rVV10 relaxation (6 atoms, 75 k-points, 5 steps): 11 s on 4 vCPUs (Intel Xeon).", "Our DFT code, r²SCAN+rVV10 relaxation (6 atoms, 243 k-points, 2 steps): 6 s on 16 vCPUs (Intel Xeon).", "Our DFT code, r²SCAN+rVV10 single point with band energies, 3 runs (6 atoms, 75 k-points): from 8 s (bands at 21 k-points) to 13 s (bands at 51 k-points) on 4 vCPUs (Intel Xeon), summing to 33 s.", "Our DFT code, r²SCAN+rVV10+SOC single point with band energies (6 atoms, 25 k-points, bands at 9 k-points): 14 s on 4 vCPUs (Intel Xeon).", "Together these used 7.6 vCPU-minutes."]}}